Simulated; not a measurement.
{"formula": "MnPdTe2", "space_group": "R3m", "property": "electric field gradients and quadrupole couplings", "method": {"name": "r²SCAN+rVV10", "program": "our DFT code", "known_error": "In our tests on 74 crystals, none a known magnet or with a U, 83 quadrupole couplings lay typically 10% from the measured ones, but small ones can be far off, and in four salts with nearly degenerate d orbitals Fe's Mössbauer splittings were mostly 1.6 to 3 times too large."}, "notes": ["The gradients are for atoms at rest. Vzz is the tensor's principal value of largest size. A coupling is the size of eQVzz/h, for the isotope's tabulated quadrupole moment Q (Stone, IAEA, INDC(NDS)-0833, 2021). A site's number counts its element's sites in the structure's order.", "Spin–orbit coupling is left out, which can move the gradients at and beside Te. In our tests it moved some heavy elements' by next to nothing, and Bi's in Bi₂Se₃ by over half.", "The gradient at Pd is what is left of large parts that cancel. In our repeats of gradients over 0.3 × 10²¹ V/m² that passed our other checks, our DFT code's and VASP's sizes differed by over a quarter at 3 of 36 sites of Pd and 12 of 55 of Pt.", "The gradients are those of the magnetic state, whose order, uneven filling of the orbitals or slight distortion can give a site a gradient or an asymmetry that the structure's symmetry forbids. Where it makes a site's atoms differ, the largest is given. An NQR line leaves out the hyperfine field of that order, which would split it.", "The remaining notes are on the crystal's structure and ground state.", "r²SCAN+rVV10 can give a metal moments that are too large, or that the real one lacks, and can choose the wrong order."], "caution": "Some of these results are doubtful; see the notes after them.", "structure": {"cell": {"a": 4.12, "c": 20.916}, "sites": [["Mn", "3a", 0, 0, 0], ["Pd", "3a", 0, 0, 0.2629], ["Te", "3a", 0, 0, 0.3931], ["Te", "3a", 0, 0, 0.8723]], "relaxed_in": "r²SCAN+rVV10", "starting_structure": "a calculated one from the Alexandria database"}, "values": {"sites": {"Mn": {"Vzz_1e21_V_per_m2": -1.4, "asymmetry": 0.0, "Vzz_axis": "along c (towards a neighbouring Te)", "isotope": "55Mn", "quadrupole_coupling_size_MHz": 11.2, "highest_NQR_line_MHz": 3.35}, "Pd": {"Vzz_1e21_V_per_m2": -0.21, "asymmetry": 0.0, "isotope": "105Pd", "quadrupole_coupling_size_MHz": 3.3, "highest_NQR_line_MHz": 0.99}, "Te1": {"Vzz_1e21_V_per_m2": 6.6, "asymmetry": 0.0}, "Te2": {"Vzz_1e21_V_per_m2": -23.9, "asymmetry": 0.0}}}, "ground_state": {"method": "r²SCAN+rVV10", "program": "our DFT code", "energy_above_hull_meV_per_atom": 105, "magnetic_order": "ferromagnetic"}, "notes_on_the_results": {"notes": ["By Löwdin's projections, Mn's d orbitals hold 5.48 electrons, and dxy + dx²−y² − (dxz + dyz)/2 − dz² is −0.06, with z along the axis of Vzz. These counts move charge from anions to cations, so they compare only between sites with like neighbours, and to about 0.03 electron. A positive imbalance makes Vzz more positive, but uneven p orbitals, which aren't counted, often outweigh it.", "At Pd, Te1 and Te2, a coarser mesh of k-points may change the gradient by up to a quarter, or by 0.04 × 10²¹ V/m² where it is small."]}, "run_times": {"this_property": ["Our DFT code, r²SCAN+rVV10 single point with electric field gradients, 2 runs (4 atoms, spin-polarised): 78 s (4,000 k-points) and 3.1 min (10,976 k-points) on 16 vCPUs (AMD EPYC).", "Our DFT code, r²SCAN+rVV10 single point (4 atoms, 2,048 k-points, spin-polarised): 60 s on 16 vCPUs (AMD EPYC).", "Together these used 87 vCPU-minutes."]}}